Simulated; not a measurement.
{"step": "HCOOH* → HCO* + OH*", "covered_by": "N(CH3)2*, 4 in the cell, or 3.6 a nm²", "face": "Mo(321)", "about": "Part of a network of reactions for the thermal atomic layer deposition of Mo on itself. The slab was cut from the crystal at rev-vdW-DF2's lattice (a = 3.149 Å), and is 8.2 Å thick, with its lowest 45% of atoms held. It has narrow (110) terraces, between close-packed steps. In rev-vdW-DF2's tests of this slab with Cl, CO and an adatom, a finer k-mesh than the energies' moved an energy of adsorption by up to 0.02 eV (0.9%), a wider cell (where the site was the same) by 0.010 eV (0.5%), and more held layers by 0.007 eV (0.4%), where the percentages are of those energies' mean size.", "method": "Plane-wave PAW DFT in our DFT code. rev-vdW-DF2 made the structures and vibrations, from starts that learned potentials proposed, and r²SCAN+rVV10, optB88-vdW and RPBE are single points on those structures. optB88-vdW is close kin to rev-vdW-DF2, so their agreement shows little. RPBE has no dispersion, so it binds large fragments too weakly, to the slab and to each other. A star marks what is adsorbed. Energies are electronic, with no zero-point energy unless they say so. PET-MAD ran with D3 dispersion. The slab is Mo66, with its lowest 30 atoms held, in a cell of 1.11 nm² by 25 Å, with a dipole correction. Its k-mesh is 2×2 shifted for structures and 3×3 for energies, which are extrapolated from a Gaussian smearing of 0.2 eV. Each energy had a search for lower electronic states. rev-vdW-DF2's also tested for a magnet, and the other methods have spin only where it found one. In a bond or a structure the slab's atoms are marked (s) and the layer's (l), and z is from the slab's highest atom under the layer alone. Atoms count as bonded within 1.22 times the sum of their covalent radii plus 0.1 Å, and hollows of different stacking aren't told apart. Wavenumbers are with the slab held still, so by the reduced mass the stretch of a bond to one of its atoms is too low, by up to about half where that atom is much the lighter. The layer is held still too, so the stretch of a heavy atom's bond to one of its light atoms can be several times too low. The layer's copies are spectators, and whatever the equation names is added to them. Every structure has that same count, which stay whole on the slab but are arranged anew, and its energy is taken against the layer alone, as its own search arranged it, which needn't be the lowest way. What is added can squeeze the spectators into the rest of a small cell, which can cost more than on a wide face at this coverage. Only a metal atom that is added, bare or in a complex, may bond to spectators, and not if one of its ligands is their like. Any other bond to one counts as another species, and so as another step. Whether such a layer would form, or last at a process's temperature, isn't tested here. Each reactant and product is at its lowest found, in a cell of its own with the whole layer.", "the_layer_alone_in_rev-vdW-DF2": {"copies_by_their_bonds": {"N to 2 Mo": 4}}, "search": "The learned potential PET-MAD began 18 scans and 40 guesses with the bonds half made, tried tops in 64 further arrangements of the spectators, and refined the lowest. DFT tried 3 of its lowest paths, and a lower one may exist. Moves between sites, of the spectators too, are taken to be faster than the step.", "known_errors": ["Against 15 barriers of small molecules on Ru, Rh, Ir and NiAl, derived from measurements (three are those of functionals that match molecular beams, one of them RPBE), the mean absolute error was 0.41 eV (46% of the mean size) in rev-vdW-DF2, 0.50 (55%) in r²SCAN+rVV10, 0.35 (39%) in optB88-vdW and 0.16 (18%) in RPBE. On average rev-vdW-DF2 put the 7 from the gas 0.56 eV (77%) too low, the 5 splittings on the surface 0.29 eV (31%) too low and the 3 recombinations 0.28 eV (22%) too high. In rev-vdW-DF2, 29 differences between them of over 0.2 eV (0.87 on average) were 58% off, and 86% had the right sign. So rev-vdW-DF2 missed our pass mark (0.2 eV and 25%, with differences under 50% off and 85% right in sign). RPBE met it. Trends between faces are barely tested. No measured case had a halogen, a precursor or a large ligand, or was on Mo or a silicide.", "That check is of clean faces. Among spectators only two values were checked, water's binding among O on Ru and CO's barrier to burning among O on Rh (with 0.44 of a layer, against the measured 0.5), and the mean absolute error was 0.18 eV (20% of the mean size) in rev-vdW-DF2, 0.33 (37%) in r²SCAN+rVV10, 0.18 (21%) in optB88-vdW and 0.27 (30%) in RPBE. These are too few for a pass.", "A lower arrangement may exist. A fragment that is no step's reactant has seldom had such a start.", "Of 161 random states and tops on covered faces, a search twice as long from another seed found one lower by over 0.1 eV for 29 (18%), by 1.12 eV at most, and only a higher one for 25. It found one for 1 of the 2 that had none.", "In 14 random cases with no spin in the narrower cells, VASP's r²SCAN+rVV10 gave the saddles' heights over their two ends within 0.008 eV of this program's on average (1.0% of their mean size), and 0.04 eV at worst."], "outcome": "On the lowest proposed path DFT couldn't converge this step's saddle, so the barrier is only an estimate, which may be too high or too low. The top is no stationary point: DFT relaxed it with its reacting coordinates held where PET-MAD's path was highest, and with springs on any other bond within the adsorbate that was about to part. ", "top_above_the_reactants_eV": {"clean": {"rev-vdW-DF2": 0.24, "r²SCAN+rVV10": 0.25, "optB88-vdW": 0.22, "RPBE": 0.52}}, "top_above_the_free_molecule_eV": {"clean": {"rev-vdW-DF2": -1.52, "r²SCAN+rVV10": -1.8, "optB88-vdW": -1.54, "RPBE": -0.54}}, "top_above_the_products_eV": {"clean": {"rev-vdW-DF2": 2.06, "r²SCAN+rVV10": 2.23, "optB88-vdW": 2.06, "RPBE": 2.16}}, "reaction_energy_eV": {"covered": {"rev-vdW-DF2": -1.67, "r²SCAN+rVV10": -1.87, "optB88-vdW": -1.64, "RPBE": -1.61, "range": "0.26 eV, 15% of their mean size (0.23 eV without RPBE)", "signs": "agree"}, "clean": {"rev-vdW-DF2": -1.83, "r²SCAN+rVV10": -1.98, "optB88-vdW": -1.85, "RPBE": -1.63}}, "in_rev-vdW-DF2": {"apart": {"HCOOH*": "O to 2 Mo; C to 1 Mo; O to 1 Mo", "HCO*": "C to 3 Mo; O to 2 Mo", "OH*": "O to 2 Mo"}, "at_the_top": {"bonds_to_the_slab_Å": {"O1–Mo(s)": [2.18, 2.22], "C2–Mo(s)": [2.18], "O4–Mo(s)": [2.18]}, "own_bonds_Å": {"O1–C2": 1.37, "C2–H3": 1.1, "C2–O4": 1.74, "O4–H5": 0.99}, "bader_charge_e": -1.13, "bader_charges_e": {"O1": -1.12, "C2": 0.46, "H3": 0.02, "O4": -1.02, "H5": 0.53}, "work_function_eV": {"the_layer_alone": 3.26, "with_it": 3.38}, "wavenumbers_cm-1": "259i 143 169 282 359 391 467 478 647 927 1034 1063 1235 2903 3370", "to_the_nearest_spectators_Å": ["H3–H(l) 2.29", "O4–H(l) 2.35", "H5–H(l) 2.42"]}}, "doubts": ["The barrier to getting through the layer from the gas has no estimate here, and may be what limits this step."], "notes_on_the_results": {"doubts": ["Another path has a saddle in rev-vdW-DF2, at +0.84 eV from this top."]}, "run_times": ["a search for a fragment's layers with the learned potential PET-MAD (156 atoms): 4,475 s on 16 vCPUs (AMD EPYC).", "anneals by molecular dynamics, and relaxations with a learned potential, and not DFT (102 atoms): 119 s on one shared H100.", "relaxations with a learned potential, and not DFT (102 atoms): 2 s on one shared H100.", "rev-vdW-DF2 relaxation of a slab in our DFT code, 5 runs (102 atoms): 130 to 244 s each on 16 vCPUs (AMD EPYC, Intel Xeon).", "rev-vdW-DF2 single point on a slab in our DFT code, with a search for lower electronic states, 3 runs (102 to 107 atoms): 28 to 530 s each on 16 vCPUs (AMD EPYC).", "a search for a fragment's poses with the learned potential PET-MAD (71 atoms): 361 s on 16 vCPUs (Intel Xeon).", "a search for a step's saddles with the learned potential PET-MAD, 2 runs (71 to 107 atoms): 529 to 2,948 s each on 16 vCPUs (AMD EPYC).", "a search for a fragment's poses among spectators with the learned potential PET-MAD (107 atoms): 609 s on 16 vCPUs (AMD EPYC).", "rev-vdW-DF2 search for a saddle and its ends in our DFT code, with the learned potential PET-MAD choosing the steps (107 atoms): 7,874 s on 16 vCPUs (Intel Xeon).", "r²SCAN+rVV10 single point on a slab in our DFT code, with a search for lower electronic states, 2 runs (102 to 107 atoms): 228 to 237 s each on 16 vCPUs (AMD EPYC).", "optB88-vdW single point on a slab in our DFT code, with a search for lower electronic states, 2 runs (102 to 107 atoms): 71 to 95 s each on 16 vCPUs (AMD EPYC).", "RPBE single point on a slab in our DFT code, with a search for lower electronic states, 2 runs (102 to 107 atoms): 40 to 81 s each on 16 vCPUs (AMD EPYC).", "rev-vdW-DF2 force constants of an adsorbate by finite differences in our DFT code (107 atoms): 519 s on 16 vCPUs (AMD EPYC)."]}